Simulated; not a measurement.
{"formula": "BaPd2AgIn4", "space_group": "R-3m", "property": "Bader charges", "method": {"name": "r²SCAN, with Bader's analysis of the density", "program": "our DFT code", "known_error": "In our tests on over 100 crystals, our DFT code's and VASP's mean charges of an element differed by 0.01 e in the median, and by about 0.3 e at most, in perchlorates, where our DFT code's match a calculation with all the electrons."}, "notes": ["Sites are numbered by element in the order of the structure's list, and are given only where an element's atoms differ by 0.05 e or more.", "A Bader charge is not an oxidation state: in a salt it's usually smaller, and in an alloy it also counts how the atoms share the space.", "Our own script averages the atoms' charges, and gives any maximum of the density on a bond between two like atoms of a non-metal or metalloid to those atoms.", "Electrons between the atoms, as in an electride, count as an atom's unless the density has a maximum there."], "values": {"mean_charges_e": {"Ba": 1.24, "Pd": -0.8, "Ag": -0.24, "In": 0.15}, "charges_of_unlike_sites_e": {"In1": 0.44, "In2": -0.15}, "mean_basin_volumes_Å3": {"Ba": 31.2, "Pd": 23.2, "Ag": 18.1, "In": 24.4}}, "structure": {"cell": {"a": 4.638, "c": 31.096}, "sites": [["Ba", "3a", 0, 0, 0], ["Pd", "6c", 0, 0, 0.2247], ["Ag", "3b", 0, 0, 0.5], ["In", "6c", 0, 0, 0.1302], ["In", "6c", 0, 0, 0.4076]], "relaxed_in": "r²SCAN", "starting_structure": "a calculated one from the Alexandria database"}, "ground_state": {"method": "r²SCAN", "program": "our DFT code", "energy_above_hull_meV_per_atom": 79, "magnetic_order": "none"}, "run_times": {"this_property": ["Our DFT code, r²SCAN single point with Bader charges (8 atoms, 578 k-points): 47 s on 4 vCPUs (Intel Xeon)."]}}